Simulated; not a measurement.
{"formula": "UTaB4", "space_group": "P6/mmm", "property": "optical response and colour of a metal", "method": {"name": "r²SCAN", "program": "dft", "known_error": "In our tests on 21 metals, its reflectance near 633 nm missed the measured one by 4 percentage points in the median, but by 19 to 28 in copper, TiN and AuAl₂, and in an earlier test by 38 in VN."}, "notes": ["The spectrum is that of independent particles, without local fields or spin–orbit coupling. The free electrons' damping isn't calculated, but taken as 0.1 eV. The transitions between bands are smeared by 0.1 eV, and their lifetimes, which would smooth peaks and dips, are left out.", "A reflectance is a flat surface's at normal incidence, and the colour is that of its mirror reflection in daylight. They and ε are means over polarisations. The film is free-standing and has that mean ε, and the sunlight is AM1.5G. The sphere is far smaller than the wavelength, and a value for a range is a mean over photon energy.", "These are the figures of the magnetic order that is given, and can change much with that order. The plasma energy and colour can be far off if the moments are false. Correlation, which makes the electrons of a narrow f band heavier, is left out, so the real plasma energies are probably lower. r²SCAN misplaces the f levels of uranium, so the transitions from or to them are unreliable.", "The lowest plasmon is taken as the first energy at which ε₁ rises through zero with an ε₂ under 2, or under 5 if that zero is sharp. The strongest peak of energy loss can lie far higher. Over 8 eV ε₁ often grazes zero, so the plasmon can be many eV wide, and another zero could have counted. Its energy hasn't been tested against measurement.", "The remaining notes are on the crystal's structure and ground state.", "A partly filled 5f shell has several states in r²SCAN, and a calculation can end in one that is up to 0.1 eV per atom above the lowest, with another gap and another ranking of the magnetic orders. In our tests, r²SCAN's volumes for metals with moments on uranium ran from 4% too small to 7% too large.", "DFT can miss strong correlation in the 5f bands of uranium, so the real states at the Fermi level may be quite different.", "r²SCAN can give a metal moments that are too large, or that the real one lacks, and can choose the wrong order."], "caution": "The crystal's structure or ground state is in some doubt; see the notes after the results.", "structure": {"cell": {"a": 3.082, "c": 7.37}, "sites": [["U", "1a", 0, 0, 0], ["Ta", "1b", 0, 0, 0.5], ["B", "4h", "1/3", "2/3", 0.2738]], "relaxed_in": "r²SCAN", "starting_structure": "a calculated one, made by putting other elements into a structure from the Materials Project or the Crystallography Open Database and relaxing it with the learned potential PET-OMat"}, "values": {"unscreened_plasma_energy_of_free_electrons_eV": 3.57, "least_unscreened_plasma_energy_over_polarisations_eV": 2.48, "polarisation_of_plasmon_and_onset": "across c", "lowest_plasmon_eV": 20.85, "interband_onset_eV": null, "reflectance_percent": {"450 nm": 54, "550 nm": 55, "633 nm": 57, "650 nm": 58}, "permittivity_at_633_nm": {"ε1": 0.38, "ε2": 27}, "interband_ε2": {"0.5 eV": 84, "0.75 eV": 58, "1 eV": 47, "1.25 eV": 37, "1.5 eV": 31, "2 eV": 26, "3 eV": 17, "5 eV": 10}, "colour_CIELAB": {"L*": 79, "a*": 1, "b*": 1, "C*": 2}, "sunlight_absorbed_by_an_opaque_piece_percent": 40, "daylight_through_a_10_nm_film_percent": 18, "width_of_hyperbolic_range_eV": 0.0, "absorption_of_a_small_sphere_in_water_um2_per_um3": {"400 to 700 nm": 11, "700 to 1350 nm": 4.1}, "mean_interband_ε2_from_800_to_2500_nm": 49}, "ground_state": {"method": "r²SCAN", "program": "dft", "energy_above_hull_meV_per_atom": 0, "magnetic_order": "antiferromagnetic", "kind_of_order_is_decided_in_this_method": false}, "notes_on_the_results": {"notes": ["The DFT code found the electrons' ground state again for the spectrum, with its own PAW datasets, at the structure that an earlier build had relaxed. The spectrum's ε₁ includes, at each photon energy, the part from the empty bands above those that are summed, and from the atoms' cores where their datasets allow that.", "The free electrons' plasma energy is 3.57 eV (4.0 across c and 2.5 along c). The plasmon is given for light polarised across c, where the crystal conducts best. That polarisation's ε₁ first rises through zero at 0.88 eV, but with an ε₂ of 55 that is too damped to count as a plasmon. The lowest zero that is sharp, or has little loss, is the plasmon at 20.85 eV.", "For light polarised across c, the ε₂ of the transitions between bands is already over 1 at 0.3 eV, the lowest energy that is looked at, so no onset is given. A clear window, in which it stays under 1 just above the plasmon, is looked for only where the plasmon lies under 5 eV.", "At 633 nm, by axis, ε is −2.5 + 31i across c and 6.1 + 18i along c. Depending on the polarisation, it reflects 62% across c and 48% along c, a contrast of 14 points.", "The absorption of a small sphere of it in water has no strong, clear peak between 0.5 and 5 eV, but rises to 42 μm² per μm³ by 5 eV. The sphere's plasmon needs ε₁ near −3.5 and a small ε₂.", "From 1.78 eV to 4.78 eV, ε₁ is negative for one polarisation and positive for another, and that is the widest of several such stretches. But to count as hyperbolic it has to be larger in size than ε₂ in both, and no such range is 0.05 eV wide. Within that stretch it comes nearest at 3.96 eV, where ε is −3.5 + 14i across c and 5.1 + 16i along c.", "The remaining notes are on the crystal's structure and ground state.", "The ground state's moments on uranium are the spins alone, without the orbital moments that spin–orbit coupling brings. The real moments on uranium, and their order, may be quite different, and in many such metals they vanish.", "The magnetic order is undecided, since the lowest states are too close to rank with confidence."]}, "run_times": {"this_property": ["r²SCAN single point with independent-particle optics (12 atoms, 1,024 k-points, 79 empty bands, k·p interpolation between the k-points, spin-polarised): 2.0 min on 16 vCPUs (Intel Xeon)."]}}